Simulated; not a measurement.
{"formula": "Ba2Pt4InGe3", "space_group": "P-4m2", "property": "relaxed structure and formation energy", "method": {"name": "r²SCAN", "program": "our DFT code", "known_error": "On alloys and other crystals with few anions or none in our tests, it missed measured formation enthalpies by 0.05 eV per atom and volumes by 1.5% on average. Its competing phases and elements may have used any of our builds. Put on one zero, their energies agreed within 0.13 meV per atom in nine of ten, but about one magnetic run in fifty ended in another state."}, "notes": ["A learned potential took the relaxation's first steps, and DFT finished it. No distortion of lower symmetry was looked for, except any that an order of spins or orbitals brings, so the crystal may be unstable against one.", "The values with spin–orbit coupling rest on a further run, with no atom moved. All the others leave it out. In our tests on six compounds, our DFT code and VASP differed by 0.01 eV per atom on average in the coupling's effect on the formation energy.", "The hull is built from a list of measured and predicted phases of these elements, in the same method. Most of those were relaxed by a learned potential and then loosely by DFT, which in a few left the potential's cell as it was.", "In our tests the cohesive energies of 22 transition metals missed by 0.4 eV per atom on average, and a compound carries its elements' errors in proportion.", "The states at the Fermi level are averaged over about 0.1 eV.", "A label such as Pt1 counts that element's sites, in the structure's order.", "The formation energy is relative to bcc Ba, fcc Pt, tetragonal In and diamond Ge.", "Our list of phases has no other structure of this formula, so none was compared."], "values": {"formation_energy_eV_per_atom": -0.789, "energy_above_hull_meV_per_atom": 67, "cohesive_energy_eV_per_atom": 4.87, "band_gap_eV": 0.0, "states_at_fermi_level_per_eV_per_atom": 0.58, "unenhanced_sommerfeld_coefficient_mJ_per_K2_per_mol_of_atoms": 1.37, "density_g_per_cm3": 10.66, "volume_Å3_per_atom": 21.62, "magnetic_order": "none", "formation_energy_with_spin_orbit_eV_per_atom": -0.762, "band_gap_with_spin_orbit_eV": 0.0, "states_at_fermi_level_with_spin_orbit_per_eV_per_atom": 0.6, "dimensions_of_bonding": 3, "is_polar": false, "nearest_neighbours_Å": {"Pt–Ge": 2.56, "Pt–In": 2.69, "Ba–Pt": 3.42}, "neighbours": {"Ba": "8 Pt (4 at 3.42 and 4 at 3.45 Å), 2 In at 3.49 Å and 6 Ge (2 at 3.49 and 4 at 3.50 Å) [1 more Ge at 3.75 Å]", "Pt1 and Pt2": "4 Ge at 2.58 Å, 4 Pt at 3.23 Å and 4 Ba at 3.42 Å", "Pt3": "3 Ge (1 at 2.56 and 2 at 2.69 Å), 2 In at 2.69 Å and 4 Ba at 3.45 Å", "In": "4 Pt at 2.69 Å, 4 Ge at 3.23 Å and 4 Ba at 3.49 Å", "Ge1": "4 Pt at 2.69 Å, 4 In at 3.23 Å and 4 Ba at 3.49 Å [distorted cuboctahedron]", "Ge2": "5 Pt (1 at 2.56 and 4 at 2.58 Å) and 4 Ba at 3.50 Å [1 more Ba at 3.75 Å]"}, "lowest_mixture_of_other_formulas": [{"formula": "BaPt2Ge2", "space_group": "C2/c", "share_of_atoms": 0.5, "formation_energy_eV_per_atom": -0.85, "structure_is_from": "OQMD"}, {"formula": "BaPtGe", "space_group": "P2_13", "share_of_atoms": 0.3, "formation_energy_eV_per_atom": -1.021, "structure_is_from": "the Materials Project"}, {"formula": "PtIn", "space_group": "P6_3/mmc", "share_of_atoms": 0.2, "formation_energy_eV_per_atom": -0.626, "structure_is_from": "OQMD"}], "energy_above_that_mixture_meV_per_atom": 67}, "structure": {"cell": {"a": 4.566, "c": 10.371}, "sites": [["Ba", "2g", 0, 0.5, 0.2457], ["Pt", "1a", 0, 0, 0], ["Pt", "1b", 0.5, 0.5, 0], ["Pt", "2g", 0, 0.5, 0.637], ["In", "1c", 0.5, 0.5, 0.5], ["Ge", "1d", 0, 0, 0.5], ["Ge", "2g", 0, 0.5, 0.8842]], "relaxed_in": "r²SCAN", "before_relaxation": {"source": "a calculated one from the Alexandria database", "space_group": "P-4m2", "cell": {"a": 4.612, "c": 10.452}, "sites": [["Ba", "2g", 0, 0.5, 0.2457], ["Pt", "1a", 0, 0, 0], ["Pt", "1b", 0.5, 0.5, 0], ["Pt", "2g", 0, 0.5, 0.6378], ["In", "1c", 0.5, 0.5, 0.5], ["Ge", "1d", 0, 0, 0.5], ["Ge", "2g", 0, 0.5, 0.8847]]}}, "notes_on_the_results": {"notes": ["No lower state came from starting with parallel or opposed spins."]}, "run_times": {"relaxation_and_ground_state": ["The learned potential PET-MAD, first guess at the structure, which DFT may not use (10 atoms): 13 s on 4 vCPUs (AMD EPYC).", "Our DFT code, r²SCAN single point, 8 runs: from 14 s (10 atoms, 144 k-points, light settings) to 52 s (20 atoms, 72 k-points, spin-polarised, light settings) on 4 vCPUs (AMD EPYC), summing to 4.0 min.", "Our DFT code, r²SCAN single point, 2 runs (20 atoms, 72 k-points, spin-polarised, light settings): 24 to 28 s each on 16 vCPUs.", "Our DFT code, r²SCAN relaxation (10 atoms, 192 k-points, 5 steps): 14 s on 16 vCPUs (AMD EPYC).", "Our DFT code, r²SCAN single point with band energies (10 atoms, 196 k-points, bands at 121 k-points): 19 s on 16 vCPUs (AMD EPYC).", "Our DFT code, r²SCAN single point with density of states (10 atoms, 147 k-points, 1,176-point k-mesh for the density of states): 18 s on 16 vCPUs (AMD EPYC).", "Our DFT code, r²SCAN+SOC single point with density of states (10 atoms, 147 k-points, 1,176-point k-mesh for the density of states): 52 s on 16 vCPUs (AMD EPYC).", "Together these used 58 vCPU-minutes."]}}